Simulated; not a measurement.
{"formula": "LaNi4Cu8", "space_group": "I4/mmm", "property": "orbital make-up of the electronic states", "method": {"name": "r²SCAN, with Löwdin's projections of the states", "program": "our DFT code", "known_error": "In our tests on 61 crystals, our DFT code and VASP agreed within 0.05 eV on a centre and 1 point on a share nine times in ten, but another choice of orbitals often changes a share by 10 to 60% of itself, and typically moves a centre by 0.1 eV, or by 0.3 for an early metal's d and 0.7 for a metal's p."}, "notes": ["Our DFT code projects the states on free atoms' orbitals, made orthogonal by Löwdin's method, and our own script averages over energy, so counts and shares are approximate.", "A shell's centre is the mean energy of the middle 80% of its filled states, over all its element's atoms, and its marks are the means around their 10% and 90% points. Its count includes its share of the bonds, so a formally empty shell has one too.", "Energies are from the Fermi level, and states are counted down to −12 eV, or −17 for La 5d. A shell may have gaps between its marks, so its centre is a mean and needn't be a level. Weight in a distant band can pull a mark far out, and the centre too.", "Densities of states are of both spins, and are converged to about 5%, except beside narrow peaks and in dips. Those at the Fermi level are averaged over about 0.1 eV, so beside a steep edge they take in its tail.", "The rest of the states lies in shells that aren't named, such as most elements' outer s, or in no orbital, as between the atoms. Most metals' empty p shells aren't projected on, so their neighbours' counts and shares take in part of that weight.", "The d shell of La is wide enough to take in part of the neighbours' states, so its weight in the filled states and at the Fermi level can be too high.", "The f shell of La is empty in the free atom, so its count is mixed in from other states, and its weight in the filled states and at the Fermi level depends much on the projection."], "structure": {"cell": {"a": 8.362, "c": 4.784}, "sites": [["La", "2a", 0, 0, 0], ["Ni", "8f", 0.25, 0.25, 0.25], ["Cu", "8i", 0.3542, 0, 0], ["Cu", "8j", 0.2669, 0.5, 0]], "relaxed_in": "r²SCAN", "starting_structure": "a calculated one from the Alexandria database"}, "values": {"filled_shells": {"La 5d": {"electrons_per_atom": 2.5, "centre_eV": -3.22, "lower_mark_eV": -5.6, "upper_mark_eV": -0.9}, "La 4f": {"electrons_per_atom": 0.2, "centre_eV": -2.24, "lower_mark_eV": -4.2, "upper_mark_eV": -0.5}, "Ni 3d": {"electrons_per_atom": 8.9, "centre_eV": -1.67, "lower_mark_eV": -3.7, "upper_mark_eV": -0.5}, "Cu 3d": {"electrons_per_atom": 9.7, "centre_eV": -3.05, "lower_mark_eV": -4.3, "upper_mark_eV": -1.6}}, "states_at_the_fermi_level_per_eV_per_atom": 0.5, "mean_states_per_eV_per_atom_in_ranges_from_the_fermi_level": {"−1.5 to 0 eV": 1.39, "−0.3 to 0 eV": 0.6, "0 to 0.3 eV": 0.48, "0 to 1.5 eV": 0.45}, "shares_at_the_fermi_level_percent": {"Ni 3d": 46, "Cu 3d": 14, "La 5d": 7, "La 4f": 1, "the rest": 32}, "states_at_the_fermi_level_per_eV_per_atom_of_its_element": {"La 5d": 0.42, "La 4f": 0.069, "Ni 3d": 0.75, "Cu 3d": 0.12}}, "ground_state": {"method": "r²SCAN", "program": "our DFT code", "energy_above_hull_meV_per_atom": 40, "magnetic_order": "none"}, "notes_on_the_results": {"notes": ["Within 1.5 eV of the Fermi level the density of states, per eV and atom and averaged over about 0.1 eV, is highest (2.58) at −1.05 eV. Within 1.5 eV of the Fermi level it is lowest (0.29) at +1.00 eV."]}, "run_times": {"this_property": ["Our DFT code, r²SCAN single point with density of states (13 atoms, 9×9×9 k-mesh, 16×16×16 k-mesh for the density of states): 53 s on 16 vCPUs (AMD EPYC)."]}}